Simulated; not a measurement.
{"what": "The passage of one Al atom through monolayer 1H-WS₂ with a vacancy of one W and three of its S neighbours (cut from the upper face).", "series": ["Metals through monolayer 1H-WS₂ with a vacancy of one W and three of its S neighbours (cut from the upper face) (the metal changes)", "Al through openings in monolayer 1H-WS₂ (the opening changes)"], "method": "Plane-wave PAW DFT in our DFT code, with a smooth cutoff about 330 eV, Gaussian smearing of 0.01 eV, a dipole correction and a search for lower electronic states at each minimum and top. Structures, and every value that names no other method, are from r²SCAN+rVV10 on Γ alone, at its own lattice constant. The values of HSE06+rVV10, rev-vdW-DF2, RPBE are single points at those structures, and not their own minima or saddles. HSE06's rVV10 has our DFT code's own fitted damping. RPBE has no dispersion. Each value under energies includes the change that r²SCAN+rVV10 gave on a Γ-centred 3×3 k-mesh. The periodic cell is neutral, with one guest, and the sheet free-standing, with no substrate, metal film or field. Energies are static, with no zero-point or thermal terms, and with collinear spin and no spin–orbit coupling.", "search": "The learned potential PET-MAD-S 1.6 proposed the structures: it dropped the atom on up to ten spots of each face (or of one, where they're alike) and put it at 16 random places in the sheet, all within 2.4 Å of the defect's middle, and relaxed 1 way through, of which 1 had its minima relaxed in DFT. The minima and tops given here were then relaxed in r²SCAN+rVV10, with every atom free and the cell fixed, the tops by a climbing elastic band. The atom was also dropped into the widest channel, and straight over the potential's best landing, in r²SCAN+rVV10 itself. The path is the lowest over all those hops, which may be joined through copies by symmetry. Hops that looked far lower than the highest weren't climbed. No search was made for a path on which one of the sheet's atoms goes on in the guest's place, so a lower route may exist. Bands were split at their relaxed dips, which then count as stops.", "lab_check": "The barriers are unchecked, as we found no measured one for a metal's passage through a known opening. Against related measurements, mostly on supported sheets or bulk crystals, r²SCAN+rVV10 missed two of our marks. Taking a top under the free atom's energy plus 0.3 eV as passable, it gave 4 of 5 reported outcomes (3 of them inferred with DFT's help), but not the only one that was blocked, Au at bilayer silica. For K on graphene it gave a binding 46% (0.46 eV) stronger, and a height just over 7% lower, than those on graphite, against marks of 25% and 7%. It met our marks on 6 bond lengths in graphene's holes (1.2% off on average; 4 are EXAFS fits of N-doped carbon powders) and on adatoms' sites and magnetism (5 of 6 right, but not Co's site).", "known_errors": "The search can miss a lower path or minimum. A second one, with other random starts and twice the effort, moved 5 of 58 random cases' barriers by over 0.1 eV: one down by 0.4 eV (53%), and four up by 8 to 14%. Another learned potential led DFT to a barrier over 0.1 eV lower in 2 of 27 (by 4 to 5%), and to such a deeper minimum in 1 of 28 (by 7% of its binding). Cells about twice as large moved 10 barriers by 0.05 eV on average (1.5% of their mean, but 45% of the smallest), and their binding energies by up to 7%, though the cases that depend most on the k-mesh weren't among them. In 4 cases VASP, on the same structures, differed by up to 0.02 eV in the barrier (at most 8%) and up to 0.13 eV in the binding energy (29% of that one).", "definitions": "A minimum counts if the guest has pulled none of the sheet's atoms from its place and lies within 3.2 Å of the defect's axis, or else only where no other was found. A landing is the lowest such one that an atom dropped from that side relaxed into, which can lie within the sheet, or at which the proposed paths stopped at over 2.1 Å from the middle on that side, if the way from there has the same top. A barrier is the path's top over that landing, so it leaves out the energy to get away again afterwards. The binding energy is the free atom's and the empty sheet's, less that of the deepest minimum that counts, which needn't lie on the path. A height is over the sheet's middle plane, as that lies about the atom. The solid metal is fcc Al. Where the atom slides on from such a landing, over humps of under 0.1 eV, to a minimum that still lies over 0.2 Å on its side, that is the landing instead.", "empty_sheet": {"cell": "W26S51", "unstrained_lattice_constant_A": 3.17, "faces_are_alike": false, "widest_straight_channel_radius_to_the_nuclei_A": 1.7, "cell_moment_muB": {"r²SCAN+rVV10": 0.0, "HSE06+rVV10": 0.0, "rev-vdW-DF2": 0.0, "RPBE": 0.0}, "highest_filled_and_lowest_empty_level_from_the_upper_vacuum_eV": {"r²SCAN+rVV10": [-5.67, -4.69], "HSE06+rVV10": [-5.92, -4.55]}, "about": "This is the lowest form that was found from starts near the plain cut. One whose atoms have hopped to other sites could be lower.", "largest_move_as_the_opening_relaxed_A": 2.45, "rebuilt": "Its lowest form that was found, which is used here, has moved one S from a height of -1.6 to 0.8 Å."}, "free_atom_moment_muB": {"r²SCAN+rVV10": 1.0, "HSE06+rVV10": 1.0, "rev-vdW-DF2": 1.0, "RPBE": 1.0}, "outcome": "From below the atom can stop at a height of -2.1 Å, but a way that never rises more than 0.1 eV above that leads on to a minimum that is 1.35 eV lower, in r²SCAN+rVV10 on the coarser k-mesh. So that minimum is taken as the landing. A negative barrier means that those single points put the top's structure under the landing's, so that they show no barrier at that structure. In r²SCAN+rVV10 the opening holds the atom 3.4 eV more tightly than the perfect sheet does, so getting away costs more than passing.", "energies": {"barrier_from_above_eV": {"r²SCAN+rVV10": 0.21, "HSE06+rVV10": 0.26, "rev-vdW-DF2": 0.2, "RPBE": 0.16}, "barrier_from_below_eV": {"r²SCAN+rVV10": 0.03, "HSE06+rVV10": 0.07, "rev-vdW-DF2": -0.01, "RPBE": -0.02}, "binding_energy_eV": {"r²SCAN+rVV10": 4.51, "HSE06+rVV10": 4.62, "rev-vdW-DF2": 4.12, "RPBE": 3.77}, "top_over_the_free_atom_eV": {"r²SCAN+rVV10": -4.29, "HSE06+rVV10": -4.37, "rev-vdW-DF2": -3.92, "RPBE": -3.6}, "deepest_minimum_over_the_solid_metal_eV": {"r²SCAN+rVV10": -0.77}, "top_over_the_solid_metal_eV": {"r²SCAN+rVV10": -0.56}, "deepest_minimum_over_an_adatom_on_the_perfect_sheet_eV": {"r²SCAN+rVV10": -3.42, "HSE06+rVV10": -3.46, "rev-vdW-DF2": -3.08, "RPBE": -3.26}, "top_over_an_adatom_on_the_perfect_sheet_eV": {"r²SCAN+rVV10": -3.21, "HSE06+rVV10": -3.21, "rev-vdW-DF2": -2.87, "RPBE": -3.1}}, "agreement": {"barrier_from_above": "The 4 functionals span 0.10 eV (48% of r²SCAN+rVV10's value), and agree on the sign.", "binding_energy": "The 4 functionals span 0.85 eV (19% of r²SCAN+rVV10's value), and agree on the sign.", "top_over_the_free_atom": "The 4 functionals span 0.77 eV (18% of r²SCAN+rVV10's value), and agree on the sign."}, "landing_from_above": {"height_A": -0.06, "nearest_neighbours_A": {"S": [2.27, 2.27, 2.29], "W": [2.71, 2.71]}, "guest_hirshfeld_moment_muB": 0.06, "guest_bader_charge_e": 1.97, "largest_move_of_a_sheet_atom_A": 0.48, "cell_moment_muB": {"r²SCAN+rVV10": 1.0, "HSE06+rVV10": 1.0, "rev-vdW-DF2": 1.0, "RPBE": 1.0}, "highest_filled_and_lowest_empty_level_from_the_upper_vacuum_eV": {"r²SCAN+rVV10": [-5.6, -5.23], "HSE06+rVV10": [-5.87, -5.15]}}, "landing_from_below": {"height_A": -0.7, "nearest_neighbours_A": {"S": [2.26, 2.29, 2.29], "W": [2.64, 2.94, 2.98]}, "guest_hirshfeld_moment_muB": 0.04, "guest_bader_charge_e": 2.0, "largest_move_of_a_sheet_atom_A": 0.61, "cell_moment_muB": {"r²SCAN+rVV10": 1.0, "HSE06+rVV10": 1.0, "rev-vdW-DF2": 1.0, "RPBE": 1.0}, "highest_filled_and_lowest_empty_level_from_the_upper_vacuum_eV": {"r²SCAN+rVV10": [-5.69, -5.1], "HSE06+rVV10": [-5.97, -4.96]}}, "top_of_the_path": {"height_A": -0.49, "nearest_neighbours_A": {"S": [2.25, 2.3, 2.3], "W": [2.73, 2.83]}, "guest_hirshfeld_moment_muB": 0.05, "guest_bader_charge_e": 2.02, "largest_move_of_a_sheet_atom_A": 0.69, "cell_moment_muB": {"r²SCAN+rVV10": 1.0, "HSE06+rVV10": 1.0, "rev-vdW-DF2": 1.0, "RPBE": 1.0}, "highest_filled_and_lowest_empty_level_from_the_upper_vacuum_eV": {"r²SCAN+rVV10": [-5.77, -5.34], "HSE06+rVV10": [-6.03, -5.3]}, "energy_of_bending_the_sheet_alone_eV": 1.62}, "path": {"about": "From above to below, in r²SCAN+rVV10, without the finer mesh. Energies count from the landing from above, and the images' include the smearing's entropy.", "steps": [{"minimum_eV": 0.0, "height_A": -0.06, "nearest_neighbours_A": {"S": [2.27, 2.27, 2.29], "W": [2.71, 2.71]}}, {"hop": "climbed", "top_eV": 0.24, "images_height_A": [-0.06, -0.11, -0.22, -0.49, -0.7], "images_eV": [0.0, -0.01, 0.04, 0.24, 0.21], "images_cell_moment_muB": [1.0, 1.0, 1.0, 1.0, 1.0]}, {"minimum_eV": 0.21, "height_A": -0.7, "nearest_neighbours_A": {"S": [2.26, 2.29, 2.29], "W": [2.64, 2.94, 2.98]}}], "crosses_this_far_from_the_axis_A": 0.5}, "structures": {"about": "Cartesian positions in Å, from r²SCAN+rVV10, of the guest and of 24 of the sheet's atoms about its way.", "cell": [[14.265, 8.236, 0.0], [-14.265, 8.236, 0.0], [0.0, 0.0, 17.0]], "empty": ["W 3.17 0.02 -0.01", "S 4.71 -0.87 1.56", "S 4.72 -0.92 -1.58", "S -2.96 1.71 1.44", "S -3.17 1.83 -1.69", "S 1.16 -0.67 0.84", "W -1.57 2.78 -0.19", "S 0.06 1.61 -1.25", "S -1.55 4.51 1.47", "W 1.62 2.80 -0.10", "S 3.09 1.85 1.53", "S 3.17 1.78 -1.62", "W -1.62 -2.80 -0.10", "S -0.05 -3.60 1.53", "S 0.05 -3.64 -1.62", "W 1.57 -2.75 -0.01", "S 3.10 -3.64 1.56", "S 3.16 -3.63 -1.58", "S -3.17 -3.63 1.51", "S -3.15 -3.70 -1.64", "S -4.68 -0.91 1.47", "S -4.79 -0.91 -1.67", "W -3.19 -0.04 -0.19", "S -1.36 -0.86 -1.25"], "landing_from_above": ["Al -0.43 0.24 -0.11", "W 3.17 0.01 -0.02", "S 4.70 -0.87 1.56", "S 4.72 -0.93 -1.58", "S -3.05 1.76 1.47", "S -3.17 1.83 -1.64", "S 1.24 -0.71 1.13", "W -1.53 2.73 -0.13", "S 0.09 1.79 -1.69", "S -1.53 4.48 1.50", "W 1.57 2.78 -0.12", "S 3.07 1.86 1.51", "S 3.18 1.78 -1.61", "W -1.62 -2.75 -0.12", "S -0.07 -3.59 1.51", "S 0.05 -3.64 -1.61", "W 1.58 -2.74 -0.02", "S 3.10 -3.63 1.56", "S 3.16 -3.62 -1.58", "S -3.15 -3.60 1.51", "S -3.16 -3.69 -1.64", "S -4.65 -0.91 1.50", "S -4.75 -0.90 -1.65", "W -3.13 -0.03 -0.13", "S -1.51 -0.98 -1.70"], "landing_from_below": ["Al 0.27 -0.46 -0.59", "W 3.11 -0.01 -0.01", "S 4.68 -0.87 1.57", "S 4.69 -0.94 -1.56", "S -3.00 1.70 1.44", "S -3.19 1.84 -1.69", "S 1.29 -0.70 1.44", "W -1.58 2.75 -0.16", "S 0.07 1.68 -1.39", "S -1.55 4.49 1.49", "W 1.64 2.79 -0.09", "S 3.11 1.85 1.53", "S 3.18 1.76 -1.60", "W -1.59 -2.76 -0.16", "S -0.06 -3.59 1.49", "S 0.06 -3.66 -1.64", "W 1.56 -2.70 -0.03", "S 3.10 -3.61 1.58", "S 3.15 -3.61 -1.57", "S -3.13 -3.60 1.46", "S -3.15 -3.70 -1.68", "S -4.64 -0.92 1.45", "S -4.78 -0.91 -1.68", "W -3.16 -0.03 -0.21", "S -1.60 -0.97 -1.77"], "top_of_the_path": ["Al 0.01 -0.44 -0.44", "W 3.11 -0.01 0.02", "S 4.69 -0.87 1.58", "S 4.68 -0.93 -1.55", "S -3.00 1.69 1.44", "S -3.17 1.83 -1.68", "S 1.31 -0.68 1.44", "W -1.56 2.72 -0.14", "S 0.11 1.65 -1.39", "S -1.54 4.48 1.49", "W 1.64 2.80 -0.07", "S 3.11 1.86 1.54", "S 3.18 1.76 -1.59", "W -1.60 -2.75 -0.17", "S -0.07 -3.58 1.48", "S 0.06 -3.65 -1.64", "W 1.54 -2.67 -0.02", "S 3.08 -3.60 1.57", "S 3.14 -3.58 -1.56", "S -3.14 -3.60 1.46", "S -3.17 -3.71 -1.69", "S -4.63 -0.92 1.44", "S -4.78 -0.91 -1.68", "W -3.13 -0.05 -0.22", "S -1.65 -1.00 -1.86"]}, "run_times": ["relaxation with r²SCAN+rVV10 in our DFT code (3 atoms): 5 s on 8 vCPUs (AMD EPYC).", "starting structures, relaxed by the learned potential PET-MAD-S 1.6 (77 atoms): 60 s on 4 vCPUs (AMD EPYC).", "r²SCAN+rVV10 relaxations in our DFT code, with searches for lower electronic states, 34 runs (77 to 78 atoms): 67 to 543 s each on 16 vCPUs (AMD EPYC, Intel Xeon).", "a search for resting places and paths, by the learned potential PET-MAD-S 1.6 (78 atoms): 285 s on 8 vCPUs (AMD EPYC).", "r²SCAN+rVV10 climbing elastic band in our DFT code, with a search for lower electronic states at its top, 2 runs (78 atoms): 1,140 to 1,780 s each on 16 vCPUs (Intel Xeon).", "single points in our DFT code, with searches for lower electronic states, by r²SCAN+rVV10, rev-vdW-DF2, RPBE, 5 runs (1 to 78 atoms): 78 to 1,022 s each on 16 vCPUs (AMD EPYC, Intel Xeon).", "HSE06+rVV10 single point in our DFT code, started from r²SCAN+rVV10's, with searches for lower electronic states, 3 runs (78 atoms): 34 to 74 s each on one H100.", "single points in our DFT code, with searches for lower electronic states, by r²SCAN+rVV10 (77 atoms): 456 s on 16 vCPUs (Intel Xeon).", "HSE06+rVV10 single point in our DFT code, started from r²SCAN+rVV10's, with searches for lower electronic states, 2 runs (1 to 77 atoms): 27 to 36 s each on one H200.", "r²SCAN+rVV10 relaxation of the solid metal in our DFT code (1 atoms): 9 s on 8 vCPUs (AMD EPYC)."]}